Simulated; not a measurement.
{"material": "amorphous As₃₂Ge₁₀S₅₈", "nominal_atomic_percent": {"As": 32.0, "Ge": 10.0, "S": 58.0}, "how_its_cells_were_made": "A learned potential (a NEP) cooled 6 melts of about 100 atoms (starting temperature 1200 K) at 0.7 K/ps, under 0.3 GPa, and another, PET-MAD, annealed them. VASP, in r²SCAN+rVV10 without spin, then relaxed each glass's atoms and volume at 0 K. The melts were cooled under a load, which was chosen to bring six trial glasses near their measured densities. So fast a quench leaves more disorder than a real glass has, and the composition may really crystallise or unmix.", "cell": "Number 4 of 6. One cell's values scatter about the glass's.", "atoms_in_the_cell": {"As": 32, "Ge": 10, "S": 58}, "structure": {"method": "A learned potential's quench, last relaxed in r²SCAN+rVV10 by our DFT code.", "cubic_cell_side_angstrom": 13.98, "positions_angstrom": {"As": [[7.08, 3.08, 9.97], [5.07, 12.24, 3.55], [6.02, 4.07, 0.35], [3.07, 8.93, 9.94], [4.05, 4.45, 11.26], [8.25, 2.03, 6.8], [13.75, 8.66, 8.37], [8.91, 1.77, 1.52], [0.75, 8.4, 12.64], [3.74, 13.36, 9.3], [9.49, 1.49, 12.22], [3.15, 2.16, 1.72], [5.86, 5.35, 3.97], [7.14, 0.15, 2.25], [12.39, 12.12, 3.59], [0.8, 1.26, 10.35], [12.32, 8.25, 1.29], [6.14, 6.54, 13.62], [11.02, 3.5, 12.35], [4.62, 2.91, 9.39], [2.06, 8.58, 2.04], [5.15, 6.52, 10.38], [2.08, 4.84, 5.7], [7.49, 10.06, 11.29], [0.43, 13.56, 3.99], [10.54, 9.61, 7.57], [3.53, 5.47, 2.88], [12.95, 13.91, 12.58], [6.29, 12.27, 11.23], [9.72, 7.31, 4.01], [13.37, 11.11, 0.47], [5.65, 5.46, 8.04]], "Ge": [[3.19, 13.12, 5.82], [9.75, 6.45, 0.01], [1.39, 5.69, 9.15], [8.18, 7.45, 6.6], [11.22, 1.99, 9.23], [13.06, 8.45, 3.65], [10.21, 9.8, 13.51], [9.45, 13.66, 4.37], [4.47, 13.16, 0.13], [0.65, 2.81, 3.94]], "S": [[11.76, 7.37, 5.09], [1.81, 4.72, 11.11], [7.87, 7.21, 0.96], [9.44, 7.79, 8.39], [13.64, 10.46, 4.43], [7.75, 4.74, 8.55], [3.93, 11.1, 5.19], [0.32, 13.09, 10.94], [11.45, 6.13, 1.44], [8.23, 10.76, 13.31], [1.03, 9.91, 9.8], [10.21, 0.43, 0.15], [9.15, 4.47, 13.22], [8.52, 9.0, 5.03], [10.63, 0.34, 10.64], [2.89, 7.99, 11.99], [6.7, 3.79, 2.44], [3.74, 4.36, 0.82], [6.63, 13.75, 0.1], [7.51, 1.2, 8.74], [13.39, 6.66, 9.43], [4.53, 1.05, 10.68], [7.86, 13.91, 5.89], [1.71, 3.98, 7.76], [0.95, 2.61, 1.71], [7.01, 6.03, 11.57], [6.01, 7.46, 7.03], [9.14, 11.29, 8.33], [13.94, 4.72, 4.77], [8.91, 5.7, 5.41], [1.27, 10.48, 13.36], [13.13, 1.32, 4.53], [11.97, 9.7, 9.31], [4.08, 7.57, 2.32], [10.41, 7.86, 12.39], [0.05, 13.26, 0.55], [10.55, 1.99, 7.11], [5.51, 11.9, 9.17], [1.01, 13.09, 6.15], [1.14, 7.61, 3.88], [4.22, 0.37, 7.35], [13.85, 2.03, 12.28], [11.11, 12.59, 5.39], [10.69, 3.96, 10.14], [13.35, 1.75, 8.66], [11.91, 11.02, 12.68], [10.05, 1.66, 3.43], [4.22, 11.96, 12.25], [4.14, 0.24, 4.13], [3.76, 11.77, 1.72], [8.58, 12.43, 2.73], [2.67, 2.8, 4.88], [1.08, 7.13, 0.58], [5.47, 4.02, 5.62], [2.81, 7.23, 8.38], [9.22, 11.28, 10.36], [3.16, 1.03, 13.76], [10.45, 9.54, 1.73]]}}, "density": {"method": "The volume that VASP's r²SCAN+rVV10 gave after the learned potential's quench.", "known_error": "It was about 4% under the measured density in 32 chalcogenide glasses and films.", "g_per_cm3": 3.03}, "thermal_conductivity": {"method": "Calculated by the harmonic theory of Allen and Feldman, in r²SCAN+rVV10 without spin, by our plane-wave PAW DFT code. That relaxed the cell's atoms again at its volume, to 0.003 eV/Å, and found its force constants by perturbation theory, at 300 eV and Γ. They were interpolated to 4×4×4 wavevectors, with the long-ranged forces of the Born charges. A mode's diffusivity sums its couplings to the others by the heat flux, and we gave that sum's delta function a Gaussian's standard deviation of 0.56 meV, which is four spacings of the lower half of the modes. The modes have Bose–Einstein statistics, and the structure is frozen at every temperature. Anharmonicity, the long free paths of sound waves, any electrons' heat and a film's interfaces are left out.", "known_error": "It usually reads low, and it failed its check on changes. For about 35 chalcogenide glasses and films at room temperature, it gave a median of about 0.75 of the measured value, and 0.6 to 1.15 for eight in ten. Most bulk selenides read about 0.7, as did Ge₂Sb₂Te₅, the best-measured film, while one laboratory's films and two Te-rich glasses mostly read high. It followed the changes among bulk Ge–Ga–Se glasses, but among like tellurides it did worse than assuming none. Other temperatures are unchecked, and many such glasses soften or crystallise below 600 K.", "at_300_k_w_per_m_k": 0.201, "along_x_y_and_z_at_300_k_w_per_m_k": [0.21, 0.175, 0.218], "by_temperature_w_per_m_k": {"100 K": 0.164, "150 K": 0.183, "200 K": 0.192, "250 K": 0.198, "300 K": 0.201, "400 K": 0.205, "500 K": 0.207, "600 K": 0.208}}, "dielectric_response": {"method": "Perturbation theory in r²SCAN+rVV10 by our DFT code, on one shifted k-point, with the ions' part from the harmonic modes at Γ. One soft mode can dominate that part in a cell.", "known_error": "These weren't checked against measurements, and defect levels in a quenched cell's gap can inflate them. In 99 chalcogenide cells the electronic constant was a median 6% above that of a method in VASP, and the static one 9%.", "electronic_dielectric_constant": 5.91, "static_dielectric_constant": 8.74, "mean_born_charges_e": {"As": 1.54, "Ge": 2.74, "S": -1.32}}, "run_times": ["r²SCAN+rVV10 relaxation, perturbation theory with a field and Allen–Feldman sums in our DFT code (100 atoms): 575 s on 16 vCPUs (AMD EPYC)."]}